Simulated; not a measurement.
{"material": "amorphous SiO₂/largely crystalline HfO₂ with an oxide layer of 75% Ho and 25% U", "family": "dipole layers between amorphous silica and largely crystalline hafnia", "design": {"dopant": "U", "codopant": "Ho", "share": 75}, "added_cations_1e14_per_cm2": {"Ho": 5.44, "U": 1.81}, "method": "Learned potentials made this structure. NEP89 quenched the two films, and PET-MAD relaxed them, and then, with every mass set to 25 u, melted the middle of the stack at 5000 K, held it at 3200 K for 4.5 ps, cooled it to 1400 K in 9 ps and then to 100 K, and relaxed it. r²SCAN in our DFT code at 500 eV (PAW, Γ point, dipole correction) then relaxed it for up to 12 steps, towards 0.12 eV/Å. Atoms tagged 0 stayed where the potentials put them, and those tagged 2 moved as one body. The undoped stacks' and crystalline oxides' values were calculated beforehand in our DFT code, with the same PAW files. A threshold shift is the vacuum step of a blank, which is the same stack with a layer of HfO₂, less this stack's. The learned potential is poor for open 4f shells, so it melted Y in place of Ho, and only the DFT relaxation tells the two apart. There Ho is trivalent, with its 4f electrons held in the core, so their levels are left out of the gap.", "check_against_measurements": "This method missed its check: for six elements, differences between mean shifts were 0.32 V off, where 0.25 was allowed and predicting no change gives 0.44. That supports a large change's direction, and not its size. The other quantities are unchecked. No measured shift was compared for Ho. No measured shift was compared for U.", "limits": "There is no silicon channel, gate metal or fixed charge, and the layer was put at the interface by hand. The potentials have no explicit long-range electrostatics. PET-MAD's energies favour large dipoles more than r²SCAN's do, so it probably exaggerates differences between layers. The slab's free faces can set its gap. The melt's height is fixed by an assumed volume for each oxide, which the added thickness mostly repeats.", "note": "This is one small glass. Its step scatters from glass to glass by 0.6 to 1.2 V, depending on the layer, so only the mean of many is a prediction. A state's shares are as our DFT code divides it among the atoms, and another division would give other shares.", "caution": "Some of these results are doubtful; see the notes after them.", "zero_of_the_shifts": "The blank only adds HfO₂ to HfO₂, which should shift nothing, yet its vacuum step lies 0.26 ± 0.05 V from that of the stack with no layer, for an unknown cause. So the zero of these shifts is unsure by about that much, and those from the blank were mostly more negative than the measured ones. This layer's mean shift is negative from the blank and positive from the stack with no layer, so the calculation doesn't show which way it moves a threshold.", "threshold_shift_of_all_cells_V": {"mean": -0.225, "standard_error": 0.073, "cells": 126, "mean_from_the_stack_with_no_layer": 0.042}, "r2SCAN": {"vacuum_step_hafnia_less_silica_eV": -0.749, "slab_gap_eV": 1.859, "highest_filled_state_shares": {"O": 0.95, "Si": 0.0, "Hf": 0.05, "Ho": 0.0, "U": 0.0}, "lowest_empty_state_shares": {"O": 0.1, "Si": 0.0, "Hf": 0.0, "Ho": 0.0, "U": 0.9}, "threshold_shift_V": -1.042, "largest_force_left_eV_per_angstrom": 0.111, "dopants": {"Ho": {"effective_coordination_number": 5.87, "oxygen_bond_angstrom": 2.272, "share_of_its_oxygens_on_Si": 0.47, "share_of_its_oxygens_on_Hf": 0.43}, "U": {"effective_coordination_number": 4.66, "oxygen_bond_angstrom": 2.022, "share_of_its_oxygens_on_Si": 0.3, "share_of_its_oxygens_on_Hf": 0.3}}, "Si_O_Si_bridges": 40, "oxygens_on_one_Si": 16, "O_O_bonds": 0}, "structure_from_the_learned_potentials": {"cell_angstrom": [10.5, 10.5, 30.0], "elements": "O O Si O Si O Si O O O O Si O Si O O Si O O O O O O Si O O O O Si O O O Si Si Si O O Si O O Si O Si O O Si Si O O Si O Si Si O Si Si O O O O O O O O O O O Si O O Si Si Hf O O Hf O Hf Hf O O O O O O Hf O Hf O O O O O Hf Hf O Hf Hf O O Hf Hf O O Hf Hf Hf O O Hf O Hf O O O O O O Hf Hf O O O Hf O Hf O O O O O O O O O O O O Hf O O O Hf Hf Ho O Ho U O O O O O O O O Ho O U O O Ho Ho O O O Ho", "tags": "11100011000100101010111111001111011110100100110001010000101110011011010122222211221222221121222212211121121121211122221212121121112111112112112111111111111111111111111", "positions_angstrom": [[7.36, 3.208, 10.868], [3.409, 5.87, 9.888], [1.287, 6.306, 15.388], [10.055, 2.446, 9.223], [4.059, 4.326, 6.273], [10.076, 6.903, 8.064], [4.741, 6.392, 10.662], [1.042, 2.657, 13.883], [9.13, 8.247, 6.186], [6.52, 6.773, 8.027], [8.006, 0.011, 6.118], [4.209, 1.614, 13.47], [5.602, 4.932, 6.207], [1.937, 6.441, 5.965], [0.653, 7.389, 10.022], [5.473, 0.71, 6.855], [9.294, 6.847, 13.593], [7.048, 4.171, 8.259], [0.025, 6.088, 14.368], [9.766, 10.467, 7.971], [8.637, 0.509, 10.407], [5.527, 7.756, 10.139], [4.513, 0.578, 10.36], [3.973, 1.802, 9.512], [5.436, 2.61, 9.319], [9.549, 5.088, 10.14], [3.003, 5.303, 5.427], [2.064, 6.485, 7.59], [9.98, 2.492, 14.4], [6.724, 10.358, 15.097], [1.231, 4.482, 9.064], [4.252, 6.564, 12.195], [3.913, 1.186, 6.699], [9.605, 6.745, 10.382], [6.436, 3.848, 9.717], [4.394, 10.0, 16.449], [2.72, 6.305, 14.493], [9.46, 9.825, 6.481], [5.802, 5.139, 10.514], [7.665, 1.368, 8.312], [1.809, 9.397, 6.222], [8.226, 7.564, 9.842], [6.841, 5.403, 7.204], [6.835, 9.361, 8.231], [7.862, 6.052, 13.897], [0.078, 3.802, 9.99], [6.793, 7.977, 9.086], [0.389, 10.054, 5.697], [3.007, 0.001, 5.99], [5.187, 9.817, 15.044], [3.948, 2.685, 5.98], [2.83, 4.514, 9.188], [1.074, 7.456, 8.425], [0.328, 6.162, 5.66], [9.141, 1.09, 8.987], [9.542, 6.713, 6.538], [3.139, 3.128, 10.009], [3.537, 4.511, 7.753], [4.43, 3.799, 16.899], [4.472, 0.018, 13.758], [5.137, 5.176, 14.134], [3.166, 1.264, 8.145], [1.465, 8.93, 7.785], [0.776, 3.349, 11.398], [3.811, 2.294, 14.888], [2.218, 7.992, 5.46], [8.912, 3.019, 13.369], [3.71, 5.599, 13.416], [8.254, 5.712, 6.424], [2.94, 1.82, 12.427], [6.946, 0.243, 7.361], [1.899, 3.057, 12.537], [9.811, 8.842, 24.136], [2.807, 2.345, 22.567], [8.056, 4.749, 24.563], [8.06, 0.935, 23.048], [9.805, 2.347, 22.564], [4.558, 0.935, 23.051], [8.508, 9.642, 15.426], [6.072, 1.27, 18.873], [2.808, 7.593, 22.551], [1.059, 9.987, 24.568], [5.214, 8.182, 14.78], [8.062, 9.991, 24.569], [9.809, 5.065, 22.748], [6.31, 8.844, 24.14], [6.308, 10.32, 22.758], [1.061, 6.18, 23.031], [6.263, 3.785, 18.711], [8.098, 3.685, 20.517], [4.556, 9.99, 24.573], [0.872, 8.964, 20.174], [9.814, 7.593, 22.548], [2.81, 3.598, 24.149], [6.308, 3.601, 24.144], [8.057, 2.305, 24.52], [2.817, 2.729, 20.465], [9.807, 3.599, 24.146], [9.81, 10.319, 22.752], [10.219, 3.221, 15.849], [4.571, 10.415, 19.343], [9.818, 1.738, 17.114], [4.56, 2.303, 24.524], [2.592, 3.846, 18.672], [6.333, 7.786, 20.391], [1.059, 0.934, 23.046], [9.81, 2.633, 20.443], [1.002, 3.814, 20.637], [1.059, 7.544, 24.506], [9.824, 7.626, 20.449], [1.059, 4.743, 24.564], [1.056, 5.146, 18.977], [6.724, 2.835, 15.018], [6.227, 9.27, 18.891], [6.309, 5.066, 22.743], [8.062, 7.551, 24.502], [6.304, 2.346, 22.564], [2.811, 5.063, 22.75], [2.786, 7.796, 20.403], [8.06, 6.184, 23.029], [2.902, 9.262, 18.736], [4.56, 4.747, 24.565], [8.081, 6.496, 20.916], [2.809, 8.842, 24.139], [1.175, 1.23, 20.869], [7.847, 0.033, 19.047], [1.055, 2.3, 24.521], [4.478, 6.507, 20.83], [1.226, 1.155, 17.25], [4.743, 6.539, 16.846], [6.311, 7.596, 22.55], [8.95, 10.165, 17.315], [4.542, 3.732, 20.593], [7.845, 2.056, 17.388], [7.916, 1.155, 20.832], [3.028, 1.286, 19.05], [4.563, 7.55, 24.502], [4.631, 1.18, 20.977], [6.274, 2.62, 20.462], [2.809, 10.318, 22.755], [1.113, 6.434, 20.866], [4.505, 8.974, 20.725], [4.56, 6.182, 23.029], [1.32, 0.182, 19.111], [3.244, 8.121, 16.819], [9.539, 6.844, 11.996], [7.016, 3.914, 13.07], [6.32, 6.538, 15.564], [8.318, 8.954, 20.186], [9.59, 0.972, 15.043], [6.365, 6.502, 18.946], [5.566, 2.168, 12.698], [2.64, 6.605, 18.761], [10.024, 3.614, 18.551], [1.302, 7.76, 16.069], [2.823, 4.385, 12.789], [8.076, 5.162, 18.821], [7.575, 7.911, 16.215], [6.112, 2.857, 16.795], [9.918, 6.429, 18.83], [9.844, 1.02, 19.145], [4.51, 5.257, 18.844], [2.314, 3.033, 16.327], [9.198, 8.383, 14.086], [7.171, 5.008, 16.609], [1.476, 5.147, 16.54], [6.581, 1.121, 10.93]]}, "structure_after_r2SCAN": {"cell_angstrom": [10.5, 10.5, 30.0], "elements": "O O Si O Si O Si O O O O Si O Si O O Si O O O O O O Si O O O O Si O O O Si Si Si O O Si O O Si O Si O O Si Si O O Si O Si Si O Si Si O O O O O O O O O O O Si O O Si Si Hf O O Hf O Hf Hf O O O O O O Hf O Hf O O O O O Hf Hf O Hf Hf O O Hf Hf O O Hf Hf Hf O O Hf O Hf O O O O O O Hf Hf O O O Hf O Hf O O O O O O O O O O O O Hf O O O Hf Hf Ho O Ho U O O O O O O O O Ho O U O O Ho Ho O O O Ho", "tags": "11100011000100101010111111001111011110100100110001010000101110011011010122222211221222221121222212211121121121211122221212121121112111112112112111111111111111111111111", "positions_angstrom": [[7.367, 3.224, 10.806], [3.394, 5.876, 9.864], [1.274, 6.461, 15.279], [10.055, 2.446, 9.223], [4.059, 4.326, 6.273], [10.076, 6.903, 8.064], [4.718, 6.425, 10.626], [1.09, 2.863, 13.819], [9.13, 8.247, 6.186], [6.52, 6.773, 8.027], [8.006, 0.011, 6.118], [4.237, 1.737, 13.374], [5.602, 4.932, 6.207], [1.937, 6.441, 5.965], [0.668, 7.392, 10.009], [5.473, 0.71, 6.855], [9.289, 6.989, 13.489], [7.048, 4.171, 8.259], [-0.012, 6.246, 14.31], [9.766, 10.467, 7.971], [8.63, 0.514, 10.403], [5.513, 7.769, 10.105], [4.546, 0.594, 10.342], [3.966, 1.808, 9.507], [5.414, 2.634, 9.294], [9.53, 5.104, 10.062], [3.003, 5.303, 5.427], [2.064, 6.485, 7.59], [9.981, 2.741, 14.206], [6.756, 10.533, 14.956], [1.219, 4.482, 9.0], [4.22, 6.697, 12.134], [3.913, 1.186, 6.699], [9.612, 6.756, 10.313], [6.407, 3.866, 9.698], [4.486, 10.248, 16.442], [2.71, 6.35, 14.403], [9.46, 9.825, 6.481], [5.782, 5.152, 10.532], [7.665, 1.368, 8.312], [1.809, 9.397, 6.222], [8.226, 7.585, 9.819], [6.841, 5.403, 7.204], [6.835, 9.361, 8.231], [7.833, 6.233, 13.777], [0.062, 3.826, 9.94], [6.793, 7.977, 9.086], [0.389, 10.054, 5.697], [3.007, 0.001, 5.99], [5.215, 10.019, 15.007], [3.948, 2.685, 5.98], [2.812, 4.516, 9.171], [1.074, 7.456, 8.425], [0.328, 6.162, 5.66], [9.141, 1.09, 8.987], [9.542, 6.713, 6.538], [3.127, 3.136, 9.993], [3.537, 4.511, 7.753], [4.453, 3.973, 16.72], [4.468, 0.152, 13.713], [5.165, 5.292, 14.005], [3.166, 1.264, 8.145], [1.465, 8.93, 7.785], [0.796, 3.416, 11.334], [3.899, 2.455, 14.786], [2.218, 7.992, 5.46], [8.97, 3.295, 13.136], [3.718, 5.688, 13.325], [8.254, 5.712, 6.424], [2.94, 1.891, 12.368], [6.946, 0.243, 7.361], [1.937, 3.159, 12.448], [9.844, 9.02, 23.833], [2.84, 2.523, 22.264], [8.089, 4.927, 24.259], [8.092, 1.113, 22.744], [9.838, 2.525, 22.261], [4.591, 1.113, 22.747], [8.574, 9.859, 15.192], [6.072, 1.459, 18.548], [2.84, 7.771, 22.248], [1.092, 10.165, 24.265], [5.12, 8.381, 14.797], [8.095, 10.169, 24.265], [9.842, 5.244, 22.445], [6.342, 9.022, 23.837], [6.34, 10.498, 22.455], [1.094, 6.359, 22.727], [6.31, 3.976, 18.471], [8.125, 3.852, 20.261], [4.588, 10.168, 24.27], [0.891, 9.149, 19.888], [9.847, 7.771, 22.245], [2.842, 3.776, 23.846], [6.341, 3.78, 23.841], [8.09, 2.483, 24.216], [2.838, 2.887, 20.178], [9.84, 3.777, 23.843], [9.843, 10.498, 22.449], [10.119, 3.492, 15.643], [4.586, 10.582, 18.96], [9.824, 1.984, 16.882], [4.593, 2.481, 24.221], [2.613, 4.024, 18.41], [6.363, 7.969, 20.086], [1.092, 1.112, 22.743], [9.846, 2.824, 20.17], [1.03, 3.991, 20.363], [1.092, 7.723, 24.203], [9.858, 7.811, 20.155], [1.092, 4.921, 24.261], [1.078, 5.343, 18.699], [6.792, 2.987, 14.816], [6.284, 9.451, 18.606], [6.342, 5.244, 22.439], [8.095, 7.729, 24.198], [6.337, 2.524, 22.26], [2.844, 5.241, 22.447], [2.809, 7.986, 20.108], [8.092, 6.362, 22.725], [2.883, 9.432, 18.436], [4.593, 4.926, 24.261], [8.112, 6.662, 20.6], [2.842, 9.02, 23.835], [1.216, 1.399, 20.57], [7.88, 0.217, 18.768], [1.088, 2.478, 24.218], [4.522, 6.679, 20.54], [1.232, 1.393, 16.962], [4.749, 6.612, 16.63], [6.344, 7.774, 22.246], [9.034, 10.331, 17.056], [4.56, 3.898, 20.322], [7.851, 2.207, 17.148], [7.924, 1.317, 20.532], [3.041, 1.469, 18.728], [4.595, 7.728, 24.198], [4.66, 1.335, 20.653], [6.285, 2.774, 20.185], [2.842, 10.496, 22.452], [1.146, 6.618, 20.558], [4.525, 9.144, 20.366], [4.592, 6.36, 22.726], [1.334, 0.361, 18.816], [3.307, 8.25, 16.61], [9.558, 6.845, 11.917], [7.018, 4.049, 12.913], [6.333, 6.703, 15.415], [8.363, 9.134, 19.888], [9.582, 1.209, 14.795], [6.393, 6.688, 18.636], [5.576, 2.271, 12.576], [2.712, 6.792, 18.471], [10.03, 3.8, 18.29], [1.358, 7.936, 15.902], [2.892, 4.469, 12.642], [8.113, 5.34, 18.624], [7.622, 8.086, 15.953], [6.119, 3.013, 16.581], [9.938, 6.607, 18.539], [9.872, 1.21, 18.878], [4.544, 5.413, 18.644], [2.364, 3.215, 16.2], [9.229, 8.559, 13.866], [7.177, 5.148, 16.386], [1.427, 5.309, 16.434], [6.591, 1.167, 10.874]]}, "notes_on_the_results": {"known_limit": "Where our DFT code holds a lanthanide's 4f shell in the core, it uses pslibrary's PAW files with an added f projector. That projector was set by agreement with VASP, so a repeat in VASP isn't wholly independent. "}, "run_times": ["melt and quench of 2 cells with the learned potential PET-MAD, 64 runs (167 atoms): 2,405 to 5,706 s each on 4 vCPUs (AMD EPYC, Intel Xeon).", "r²SCAN relaxation in our DFT code, 128 runs (167 atoms): 357 to 2,439 s each on 16 vCPUs (AMD EPYC, Intel Xeon).", "HSE06 single point in our DFT code, 4 runs (167 atoms): 671 to 1,507 s each on 16 vCPUs (AMD EPYC, Intel Xeon)."]}